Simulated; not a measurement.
{"formula": "C14H20MnN2O14", "space_group": "P-1", "property": "Bader charges", "method": {"name": "r²SCAN+U+rVV10 (U = 1.7 eV on Mn), with Bader's analysis of the density", "program": "our DFT code", "known_error": "In our tests on over 100 crystals, our DFT code's and VASP's mean charges of an element differed by 0.01 e in the median, and by about 0.3 e at most, in perchlorates, where our DFT code's match a calculation with all the electrons."}, "notes": ["Sites are numbered by element in the order of the structure's list, and are given only where an element's atoms differ by 0.05 e or more.", "A Bader charge is not an oxidation state: in a salt it's usually smaller, and in an alloy it also counts how the atoms share the space.", "Our own script averages the atoms' charges, and gives any maximum of the density on a bond between two like atoms of a non-metal or metalloid to those atoms.", "The remaining notes are on the crystal's structure and ground state.", "In our tests on oxides of divalent Mn or Ni, the gap in r²SCAN with a U was mostly too narrow, by up to 1.8 eV.", "r²SCAN+U+rVV10 can choose the wrong magnetic order, or give one to a crystal that really has none."], "caution": "The crystal's structure or ground state is in some doubt; see the notes after the results.", "values": {"mean_charges_e": {"N": 0.35, "H": 0.43, "Mn": 1.61, "C": 0.28, "O": -1.06}, "charges_of_unlike_sites_e": {"H1": 0.63, "H2": 0.64, "H3": 0.11, "H4": 0.15, "H5": 0.65, "H6": 0.64, "H7": 0.13, "H8": 0.08, "H9": 0.63, "H10": 0.64, "C1": 1.73, "C2": 0.01, "C3": 0.02, "C4": -0.03, "C5": 0.22, "C6": 0.01, "C7": -0.01, "O1": -1.25, "O2": -0.52, "O3": -1.29, "O4": -1.3, "O5": -1.3, "O6": -0.48, "O7": -1.24}, "mean_basin_volumes_Å3": {"N": 7.0, "H": 3.3, "Mn": 10.3, "C": 9.4, "O": 17.0}}, "structure": {"cell": {"a": 7.229, "b": 7.186, "c": 10.471, "alpha": 90.79, "beta": 92.1, "gamma": 120.85}, "sites": [["N", "2i", 0.2196, 0.6873, 0.3038], ["H", "2i", 0.0824, 0.3105, 0.8261], ["H", "2i", 0.139, 0.8677, 0.8185], ["H", "2i", 0.1361, 0.2087, 0.5323], ["H", "2i", 0.1583, 0.7168, 0.5509], ["H", "2i", 0.2619, 0.4448, 0.9334], ["H", "2i", 0.2764, 0.8335, 0.9298], ["H", "2i", 0.392, 0.2646, 0.7147], ["H", "2i", 0.4168, 0.7788, 0.7304], ["H", "2i", 0.4959, 0.77, 0.047], ["H", "2i", 0.4472, 0.2328, 0.0935], ["Mn", "1a", 0, 0, 0], ["C", "2i", 0.1842, 0.1792, 0.2821], ["C", "2i", 0.2904, 0.2253, 0.5153], ["C", "2i", 0.3115, 0.7311, 0.5335], ["C", "2i", 0.3438, 0.2137, 0.3897], ["C", "2i", 0.3695, 0.7194, 0.4099], ["C", "2i", 0.433, 0.2581, 0.6169], ["C", "2i", 0.4577, 0.7661, 0.6336], ["O", "2i", 0.0275, 0.1986, 0.3077], ["O", "2i", 0.05, 0.6804, 0.3279], ["O", "2i", 0.1665, 0.2968, 0.8962], ["O", "2i", 0.2184, 0.1303, 0.1712], ["O", "2i", 0.2212, 0.9268, 0.9022], ["O", "2i", 0.2658, 0.6695, 0.195], ["O", "2i", 0.43, 0.7111, 0.9626]], "relaxed_in": "r²SCAN+U+rVV10 (U = 1.7 eV on Mn)", "starting_structure": "a measured one from the Crystallography Open Database"}, "ground_state": {"method": "r²SCAN+U+rVV10", "program": "our DFT code", "energy_above_hull_meV_per_atom": 263, "magnetic_order": "ferromagnetic", "kind_of_order_is_decided_in_this_method": false}, "notes_on_the_results": {"notes": ["The remaining notes are on the crystal's structure and ground state.", "Its volume ends 7% smaller than in the measured structure from which it began. The calculation leaves out thermal and zero-point expansion.", "The magnetic order is undecided, since the lowest states are too close to rank with confidence. The spins lie 7.1 Å or more apart and hardly couple, so they would be paramagnetic at all but the lowest temperatures."]}, "run_times": {"this_property": ["Our DFT code, r²SCAN+U+rVV10 single point with Bader charges (51 atoms, 108 k-points, spin-polarised): 2.2 min on 16 vCPUs (AMD EPYC)."]}}